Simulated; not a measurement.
{"formula": "Ti6CoP2", "space_group": "P-62m", "property": "electric field gradients and quadrupole couplings", "method": {"name": "r²SCAN", "program": "dft", "known_error": "In our tests on 74 crystals, none a known magnet or with a U, 83 quadrupole couplings lay typically 10% from the measured ones, but small ones can be far off, and in four salts with nearly degenerate d orbitals Fe's Mössbauer splittings were mostly 1.6 to 3 times too large."}, "notes": ["The gradients are for atoms at rest. Vzz is the tensor's principal value of largest size. A coupling is the size of eQVzz/h, for the isotope's tabulated quadrupole moment Q (Stone, IAEA, INDC(NDS)-0833, 2021). A site's number counts its element's sites in the structure's order.", "The remaining notes are on the crystal's structure and ground state.", "r²SCAN puts the magnetic metals Cr, Fe and Co too low in energy beside many of their compounds, so one that has been made can seem unstable, most of all where that element is among its competing phases."], "caution": "Some of these results are doubtful; see the notes after them.", "structure": {"cell": {"a": 6.814, "c": 3.281}, "sites": [["Ti", "3f", 0.4144, 0, 0], ["Ti", "3g", 0.7466, 0, 0.5], ["Co", "1a", 0, 0, 0], ["P", "2d", "1/3", "2/3", 0.5]], "relaxed_in": "r²SCAN", "starting_structure": "a calculated one from the Open Quantum Materials Database"}, "values": {"sites": {"Ti1": {"Vzz_1e21_V_per_m2": -3.04, "asymmetry": 0.58, "isotope": "49Ti", "quadrupole_coupling_size_MHz": 18.2, "highest_NQR_line_MHz": 3.76}, "Ti2": {"Vzz_1e21_V_per_m2": -1.86, "asymmetry": 0.87, "isotope": "49Ti", "quadrupole_coupling_size_MHz": 11.1, "highest_NQR_line_MHz": 2.19}, "Co": {"Vzz_1e21_V_per_m2": 9.76, "asymmetry": 0.0, "Vzz_axis": "along c", "isotope": "59Co", "quadrupole_coupling_size_MHz": 99.1, "highest_NQR_line_MHz": 21.2}, "P": {"Vzz_1e21_V_per_m2": 0.42, "asymmetry": 0.15}}}, "ground_state": {"method": "r²SCAN", "program": "dft", "energy_above_hull_meV_per_atom": 51, "magnetic_order": "antiferromagnetic"}, "notes_on_the_results": {"notes": ["By Löwdin's projections, Co's d orbitals hold 7.88 electrons, and dxy + dx²−y² − (dxz + dyz)/2 − dz² is +0.07, with z along the axis of Vzz. These counts move charge from anions to cations, so they compare only between sites with like neighbours, and to about 0.03 electron. A positive imbalance makes Vzz more positive, but uneven p orbitals, which aren't counted, often outweigh it.", "At Ti1, Ti2 and P, a coarser mesh of k-points may change the gradient by up to a quarter, or by 0.04 × 10²¹ V/m² where it is small.", "The gradients are those of the magnetic state, whose order, uneven filling of the orbitals or slight distortion can give a site a gradient or an asymmetry that the structure's symmetry forbids. Where it makes a site's atoms differ, the largest is given. Vzz runs from −3.04 to −2.95 at Ti1 and from −1.86 to +1.82 at Ti2. An NQR line leaves out the hyperfine field of that order, which would split it.", "Where the asymmetry is near 1, Vzz's sign and axis say little.", "The remaining notes are on the crystal's structure and ground state.", "DFT often gives a metal weak moments that the real one lacks, so this one's may not be real."]}, "run_times": {"this_property": ["r²SCAN single point with electric field gradients, 2 runs (18 atoms, spin-polarised): 83 s (360 k-points) and 2.0 min (720 k-points) on 16 vCPUs (AMD EPYC).", "r²SCAN single point (18 atoms, 512 k-points, spin-polarised): 2.3 min on 16 vCPUs (AMD EPYC).", "Together these used 91 vCPU-minutes."]}}